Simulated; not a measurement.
{"formula": "KGa(SeO4)2", "space_group": "C2/m", "property": "Bader charges", "method": {"name": "r²SCAN, with Bader's analysis of the density", "program": "our DFT code", "known_error": "In our tests on over 100 crystals, our DFT code's and VASP's mean charges of an element differed by 0.01 e in the median, and by about 0.3 e at most, in perchlorates, where our DFT code's match a calculation with all the electrons."}, "notes": ["Sites are numbered by element in the order of the structure's list, and are given only where an element's atoms differ by 0.05 e or more.", "A Bader charge is not an oxidation state: in a salt it's usually smaller, and in an alloy it also counts how the atoms share the space.", "Our own script averages the atoms' charges, and gives any maximum of the density on a bond between two like atoms of a non-metal or metalloid to those atoms.", "The remaining notes are on the crystal's structure and ground state.", "The gap in r²SCAN is typically 20 to 30% too narrow, by our tests."], "structure": {"cell": {"a": 8.226, "b": 5.373, "c": 7.944, "beta": 95.74}, "sites": [["K", "2a", 0, 0, 0], ["Ga", "2c", 0, 0, 0.5], ["Se", "4i", 0.3753, 0, 0.698], ["O", "4i", 0.2363, 0, 0.5335], ["O", "4i", 0.3111, 0, 0.8831], ["O", "8j", 0.0066, 0.2515, 0.3181]], "relaxed_in": "r²SCAN", "starting_structure": "a calculated one, made by putting other elements into a structure from the Materials Project or the Crystallography Open Database and relaxing it with the learned potential PET-OMat"}, "values": {"mean_charges_e": {"K": 0.91, "Ga": 2.12, "Se": 3.01, "O": -1.13}, "charges_of_unlike_sites_e": {"O1": -1.13, "O2": -1.08, "O3": -1.15}, "mean_basin_volumes_Å3": {"K": 20.1, "Ga": 6.8, "Se": 8.3, "O": 15.8}}, "ground_state": {"method": "r²SCAN", "program": "our DFT code", "energy_above_hull_meV_per_atom": 0, "magnetic_order": "none"}, "notes_on_the_results": {"notes": ["The basins leave out 3% of the cell, where the density is under 0.001 electrons per bohr³."]}, "run_times": {"this_property": ["Our DFT code, r²SCAN single point with Bader charges (12 atoms, 240 k-points): 27 s on 4 vCPUs (Intel Xeon)."]}}